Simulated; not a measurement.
{"formula": "Sb2(SO4)3", "space_group": "P2_1/c", "property": "point defect", "of": {"defect": "Zr on Sb's site", "site": ["Sb", "4e", 0.1223, 0.1969, 0.4429]}, "method": {"name": "r²SCAN supercell at one k-point, searched from several starting structures in PBEsol, relaxed in VASP, given its energies by single points in our DFT code, corrected for its size, and set against HSE06's band edges", "program": "VASP 6.6.1 for the supercells' structures, with our DFT code for their energies, our DFT code for the band edges and the permittivity, and pydefect 0.10.1 for the correction", "known_error": "Twenty donors' levels were 0.15 eV from measured ones on average, but the seven deeper than 0.1 eV were 0.4 off and the worst 1.4; formation energies were 0.5 eV off for Schottky and Frenkel pairs, nearly all in halides, and a like calculation of neutral oxygen vacancies was 0.8 eV off. All those tests but the oxygen vacancies' had VASP's energies for the supercells, and not our DFT code's. The cells weren't relaxed again in our DFT code, which would usually change the energies only slightly. A capture's relaxation and emission peak are more sensitive to that."}, "notes": ["Where Zr has a partly filled d or f shell, its levels are less sure, since r²SCAN misplaces such a shell.", "The remaining notes are on the crystal's structure and ground state.", "The gap in r²SCAN is typically 20 to 30% too narrow, by our tests.", "With spin–orbit coupling a gap in r²SCAN is usually too narrow, so it needn't be nearer the real one than the gap without."], "caution": "Some of these results are doubtful; see the notes after them.", "structure": {"cell": {"a": 13.169, "b": 4.822, "c": 17.804, "beta": 126.43}, "sites": [["Sb", "4e", 0.1223, 0.1969, 0.4429], ["Sb", "4e", 0.3487, 0.0552, 0.7793], ["S", "4e", 0.1625, 0.6297, 0.6091], ["S", "4e", 0.1779, 0.6759, 0.3306], ["S", "4e", 0.4419, 0.0574, 0.6123], ["O", "4e", 0.0524, 0.5058, 0.5981], ["O", "4e", 0.0948, 0.5537, 0.2387], ["O", "4e", 0.1551, 0.5606, 0.3989], ["O", "4e", 0.1361, 0.5912, 0.0705], ["O", "4e", 0.1702, 0.5248, 0.8338], ["O", "4e", 0.2072, 0.057, 0.0666], ["O", "4e", 0.2712, 0.641, 0.7112], ["O", "4e", 0.3128, 0.5882, 0.3714], ["O", "4e", 0.3184, 0.0663, 0.5193], ["O", "4e", 0.4339, 0.5474, 0.1851], ["O", "4e", 0.4701, 0.1115, 0.3938], ["O", "4e", 0.4849, 0.1422, 0.1313]], "relaxed_in": "r²SCAN", "starting_structure": "a calculated one from the Open Quantum Materials Database"}, "values": {"host_band_gap_eV": 5.58, "stable_charges": [1, 0, -1], "transition_levels": [{"charges": "+1/0", "above_valence_band_eV": 4.13, "below_conduction_band_eV": 1.45}, {"charges": "0/-1", "above_valence_band_eV": 4.65, "below_conduction_band_eV": 0.93}], "formation_energy_with_fermi_level_at_valence_band_top_eV": {"+1": -1.48, "0": 2.66, "-1": 7.31}, "formation_energy_with_fermi_level_in_mid_gap_eV": 1.31, "growth_for_these_energies": {"favours_the_defect": "most", "chemical_potentials_from_elements_at_0_K_eV": {"Zr": -8.62, "Sb": -1.36}, "in_equilibrium_with": ["elemental S", "solid Sb₂O(SO₄)₂ from the Materials Project", "solid Zr(SO₄)₂ from the Materials Project"]}, "unpaired_electrons": {"+1": 0, "0": 1, "-1": 2}, "capture_of_a_carrier": {"charge_before": 0, "captures": "hole", "zero_phonon_line_eV": 4.13, "relaxation_energy_eV": 1.17, "mean_phonon_energy_meV": 90, "huang_rhys_factor": null, "classical_barrier_to_nonradiative_capture_eV": null, "emission_peak_if_radiative_eV": 2.97, "emission_width_at_300_K_eV": 0.79}}, "ground_state": {"method": "r²SCAN", "program": "our DFT code", "energy_above_hull_meV_per_atom": 0, "magnetic_order": "none"}, "notes_on_the_results": {"notes": ["Charges from +1 to −1 were calculated, in a supercell of 136 atoms whose images lie 9.6 Å apart. There, at one mean-value k-point, away from Γ, VASP relaxed 13 defect structures with PBEsol, and then, with r²SCAN, the best at each charge that the defect held. A relaxation stops, often at its first step in the second functional, once it is predicted to gain under 4 meV more in the first or 8 meV in the second, and that gain is counted. One that runs out of steps may have up to 50 meV left. The size correction (after Kumagai and Oba) uses a static permittivity of 17 to 26 by axis. Of two sites it is on the one that is lowest at a charge of +1, by 0.16 eV in PBEsol. Its other charges were started only there, and on another site its levels may differ.", "Aligned by the mean electrostatic potential, HSE06's valence-band top lies 0.58 eV below r²SCAN's, and its conduction-band bottom 0.33 eV above r²SCAN's, whose gap is 4.67 eV with the supercell's settings. These values leave out spin–orbit coupling, which narrows the ground state's gap by 0.11 eV. Unless it is said below, a deep level stays put while those edges move, so its depth changes by that edge's shift.", "The formation energies and levels are from single points in our DFT code with r²SCAN, at the same k-point, on the structures that VASP relaxed: the perfect cell's and the defect's at charges of +1, 0 and −1. The elements' energies are our DFT code's too, as the chemical potentials are. The structures, the spins, the orbitals that decide which states count and the relaxation that follows a capture are VASP's. So are r²SCAN's own gap and band edges above, and the energy by which the perfect crystal traps a carrier, which therefore compares only roughly with the energies here.", "At a charge of +1, it has 7 O at 2.02 to 2.30 Å, where Sb had 4 O at 2.07 to 2.43 Å. At a charge of 0, with one unpaired electron and 93% of the atoms' spin on one Zr, it has 7 O at 2.16 to 2.34 Å, where Sb had 4 O at 2.07 to 2.43 Å. At a charge of −1, with two unpaired electrons and 86% of the atoms' spin on one Zr and one Sb, it has 7 O at 2.13 to 2.35 Å, where Sb had 4 O at 2.07 to 2.43 Å.", "At a charge of 0 the defect can capture a hole from the valence-band top, which frees 4.13 eV. The atoms then move, by 3.7 amu^½ Å in mass-weighted distance, and give 1.17 eV to phonons, so the emission peaks at 2.97 eV. Of that relaxation, 0.38 eV is the correction for the cell's size, mostly for the ions' polarisation beyond it. The motion and its forces are only those within the cell. By the forces that set off that motion, the phonons' mean energy is 90 meV. That makes the band 0.76 eV wide at half its height in the cold, and 0.79 eV at 300 K. The classical barrier to capture and the Huang–Rhys factor are too sensitive to the small forces that were left on the initial structure to be given. Any error in HSE06's gap passes into these energies. Stiff modes rule the phonons' mean energy, and far softer ones the atoms' motion, so a Huang–Rhys factor made from that energy couldn't be trusted. This isn't the light of a transition within Zr's own d or f shells, which wasn't calculated. The hole is taken from its band's edge, though by this method it first traps itself in this crystal, by 1.09 eV, which would lower the zero-phonon line by as much. In our tests in GaN, this method's emission peaks were 0.15 to 0.9 eV too low.", "O₂ is taken as no richer than at 1000 K and 1 bar, and all else is at 0 K. With the Fermi level less than 1.48 eV above the valence-band top its energy is below zero, so it would form until it had pushed the Fermi level back.", "By this method, the last electron at a charge of −1 is bound hardly more deeply, if at all, than one that traps itself in the perfect crystal, which gains 1.62 eV with its self-interaction avoided. So it may belong or pass to the host, and that charge may not be stable. Each charge's spin was chosen at a k-point that splits degenerate levels, and in PBEsol unless another came close there, so a higher one may be the true one. Only the nearest neighbours are listed, so longer bonds may be left out. HSE06 often makes so wide a gap too narrow, by a few tenths of an eV or, in the widest, by over 2 eV, so levels may lie further from one edge or both than is given, and one just inside the true gap may be missed. The edges' error also passes into the formation energies of charged states, and of those with a shallow or localised carrier.", "The remaining notes are on the crystal's structure and ground state.", "The ground state's band edges weren't searched for again with spin–orbit coupling, so its gap with that may be too wide."]}, "run_times": {"this_property": ["Our DFT code, r²SCAN single point (68 atoms, 12 k-points): 13 s on 16 vCPUs (AMD EPYC).", "Our DFT code, HSE06 single point with band energies (68 atoms, 8 k-points, bands at 1 k-point): 5.2 min on 32 vCPUs (AMD EPYC).", "Our DFT code, r²SCAN single point with band energies (68 atoms, 30 k-points, bands at 4 k-points): 21 s on 16 vCPUs (AMD EPYC).", "Our DFT code, r²SCAN DFPT Γ-point phonons, permittivity and Born charges with their ground state (68 atoms, 12 k-points, further k-points of its own for the field's response): 7.2 min on 16 vCPUs (AMD EPYC).", "pydefect, finite-size charge corrections, 14 runs: 2 to 3 s each on 4 vCPUs, summing to 36 s.", "Our DFT code, r²SCAN single point, 4 runs (136 atoms, 1 k-point): from 75 s to 8.5 min (spin-polarised) on 4 vCPUs (Intel Xeon), summing to 18 min.", "Its runs, timed or not, include those on the perfect crystal, and any on an element, but not those behind its hull of competing phases."]}}